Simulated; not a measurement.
{"formula": "C4H9Li2MoNO9", "space_group": "C2/m", "property": "Bader charges", "method": {"name": "r²SCAN+U+rVV10 (U = 2.7 eV on Mo), with Bader's analysis of the density", "program": "our DFT code", "known_error": "In our tests on over 100 crystals, our DFT code's and VASP's mean charges of an element differed by 0.01 e in the median, and by about 0.3 e at most, in perchlorates, where our DFT code's match a calculation with all the electrons."}, "notes": ["Sites are numbered by element in the order of the structure's list, and are given only where an element's atoms differ by 0.05 e or more.", "A Bader charge is not an oxidation state: in a salt it's usually smaller, and in an alloy it also counts how the atoms share the space.", "Our own script averages the atoms' charges, and gives any maximum of the density on a bond between two like atoms of a non-metal or metalloid to those atoms.", "The remaining notes are on the crystal's structure and ground state.", "In our tests on oxides, the gap in r²SCAN with a U missed measured ones by 0.5 eV on average, and was about as often too wide as too narrow."], "structure": {"cell": {"a": 12.812, "b": 14.209, "c": 5.093, "beta": 96.19}, "sites": [["Li", "4g", 0, 0.0993, 0], ["Li", "4h", 0, 0.217, 0.5], ["Mo", "4i", 0.1475, 0, 0.5429], ["C", "8j", 0.1524, 0.4129, 0.6642], ["C", "8j", 0.1569, 0.3724, 0.3907], ["O", "4i", 0.0962, 0, 0.8489], ["O", "8j", 0.0935, 0.2073, 0.8594], ["O", "8j", 0.0956, 0.0975, 0.3682], ["O", "8j", 0.0932, 0.3104, 0.3095], ["O", "8j", 0.2302, 0.4031, 0.2623], ["N", "4i", 0.2867, 0, 0.2934], ["H", "4i", 0.2498, 0, 0.1054], ["H", "8j", 0.071, 0.4209, 0.7065], ["H", "8j", 0.0997, 0.2474, 1.018], ["H", "8j", 0.161, 0.1771, 0.8516], ["H", "8j", 0.1873, 0.3599, 0.8018]], "relaxed_in": "r²SCAN+U+rVV10 (U = 2.7 eV on Mo)", "starting_structure": "a measured one from the Crystallography Open Database"}, "values": {"mean_charges_e": {"Li": 0.91, "Mo": 2.76, "C": 1.02, "O": -1.2, "N": -1.16, "H": 0.37}, "charges_of_unlike_sites_e": {"C1": 0.3, "C2": 1.73, "O1": -1.06, "O2": -1.28, "O3": -1.02, "O4": -1.29, "O5": -1.27, "H1": 0.46, "H2": 0.06, "H3": 0.64, "H4": 0.61, "H5": 0.11}, "mean_basin_volumes_Å3": {"Li": 3.1, "Mo": 9.2, "C": 6.5, "O": 15.5, "N": 10.1, "H": 3.8}}, "ground_state": {"method": "r²SCAN+U+rVV10", "program": "our DFT code", "energy_above_hull_meV_per_atom": 104, "magnetic_order": "none"}, "notes_on_the_results": {"notes": ["The basins leave out 2% of the cell, where the density is under 0.001 electrons per bohr³."]}, "run_times": {"this_property": ["Our DFT code, r²SCAN+U+rVV10 single point with Bader charges (52 atoms, 90 k-points): 26 s on 16 vCPUs (AMD EPYC)."]}}